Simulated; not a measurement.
{"formula": "TeSeO", "space_group": "P2_1/m", "property": "Seebeck coefficient against doping and temperature", "of": {"carriers": "electrons"}, "method": {"name": "Boltzmann equation at a constant relaxation time, on r²SCAN's bands with spin–orbit coupling and without rVV10", "program": "The DFT code and BoltzTraP2 26.3.1", "known_error": "In our only tests with gaps over 1 eV in r²SCAN, on three oxides and TiCoSb, whose gaps reach 2.2 eV, it fell short of all 14 measured coefficients, typically by a third."}, "notes": ["BoltzTraP2 interpolated the bands from 617 k-points that symmetry leaves distinct, and misses further points near the edges by about 1 meV.", "Each mass is that of one parabolic band with as many electrons and the same conductivity or Seebeck coefficient.", "While one sign of carrier conducts, the coefficient depends on how the relaxation time changes with energy, and not on its length. The second set of values has scattering in proportion to the density of states, which in doped crystals missed measurements by more, nearly always falling short, and sometimes had the wrong sign.", "Doping only moves the Fermi level in the static crystal's bands, which is crude at 10²¹ per cm³. Phonon drag and polarons are left out, and whether the crystal can be so doped or so heated isn't calculated.", "The remaining notes are on the crystal's structure and ground state.", "The gap in r²SCAN+rVV10 is typically 20 to 30% too narrow, by our tests."], "caution": "Some of these results are doubtful; see the notes after them.", "values": {"net_doping_per_cm3": [1e+18, 1e+19, 1e+20, 1e+21], "seebeck_coefficient_microvolt_per_K": {"300 K": [-449, -257, -108, -45], "600 K": [-563, -367, -189, -85], "900 K": [-639, -442, -256, -122]}, "seebeck_coefficient_with_scattering_by_density_of_states_microvolt_per_K": {"300 K": [-380, -191, -48, 15], "600 K": [-480, -284, -110, -4], "900 K": [-544, -347, -161, -27]}, "seebeck_coefficient_by_axis_microvolt_per_K": {"best conducting": {"300 K": [-450, -259, -109, -38], "600 K": [-563, -367, -188, -74], "900 K": [-633, -436, -248, -108]}, "second": {"300 K": [-449, -257, -108, -63], "600 K": [-569, -373, -198, -112], "900 K": [-660, -464, -280, -154]}, "third": {"300 K": [-425, -232, -73, -101], "600 K": [-534, -339, -172, -149], "900 K": [-650, -455, -281, -178]}}, "conductivity_over_relaxation_time_1e18_per_ohm_m_s": {"300 K": [0.11, 1.1, 9.5, 63], "600 K": [0.092, 0.92, 8.5, 61], "900 K": [0.079, 0.78, 7.5, 57]}, "conductivity_over_relaxation_time_by_axis_1e18_per_ohm_m_s": {"best conducting": {"300 K": [0.25, 2.4, 22, 140], "600 K": [0.22, 2.1, 20, 130], "900 K": [0.18, 1.8, 17, 120]}, "second": {"300 K": [0.058, 0.57, 5.1, 39], "600 K": [0.05, 0.5, 4.7, 40], "900 K": [0.046, 0.45, 4.4, 40]}, "third": {"300 K": [0.016, 0.15, 1.1, 6.7], "600 K": [0.011, 0.11, 0.86, 7.5], "900 K": [0.0088, 0.087, 0.81, 8.0]}}, "undoped_seebeck_coefficient_microvolt_per_K": {"900 K": -544}, "undoped_seebeck_coefficient_with_scattering_by_density_of_states_microvolt_per_K": {"900 K": -704}, "undoped_seebeck_coefficient_by_axis_microvolt_per_K": {"best conducting": {"900 K": -740}, "second": {"900 K": -386}, "third": {"900 K": 462}}, "undoped_conductivity_over_relaxation_time_1e18_per_ohm_m_s": {"900 K": 0.0017}, "undoped_conductivity_over_relaxation_time_by_axis_1e18_per_ohm_m_s": {"best conducting": {"900 K": 0.0034}, "second": {"900 K": 0.0011}, "third": {"900 K": 0.00049}}, "undoped_carriers_of_each_sign_per_cm3": {"900 K": 1.6e+16}, "fermi_level_above_the_conduction_band_bottom_eV": {"300 K": [-0.07, 0.0, 0.1, 0.32], "600 K": [-0.2, -0.08, 0.06, 0.3], "900 K": [-0.37, -0.19, 0.01, 0.27]}, "conductivity_mass_in_electron_masses": {"300 K": [0.26, 0.27, 0.3, 0.45], "600 K": [0.31, 0.31, 0.33, 0.46], "900 K": [0.36, 0.36, 0.38, 0.49]}, "seebeck_mass_in_electron_masses": {"300 K": [0.71, 0.72, 0.85, 1.5], "600 K": [0.86, 0.86, 0.94, 1.5], "900 K": [1.0, 1.0, 1.1, 1.5]}, "highest_power_factor_over_relaxation_time_1e10_W_per_m_K2_s": {"300 K": 13, "600 K": 44, "900 K": 85}, "doping_at_that_power_factor_per_cm3": {"300 K": 1e+21, "600 K": 1e+21, "900 K": 1e+21}, "seebeck_coefficient_at_that_power_factor_microvolt_per_K": {"300 K": -45, "600 K": -85, "900 K": -122}, "with_a_coefficient_of_at_least_100_microvolt_per_K": {"highest_power_factor_over_relaxation_time_1e10_W_per_m_K2_s": {"300 K": 11, "600 K": 38}, "doping_at_that_power_factor_per_cm3": {"300 K": 1e+20, "600 K": 5e+20}, "seebeck_coefficient_at_that_power_factor_microvolt_per_K": {"300 K": -101, "600 K": -101}}, "gap_of_these_bands_eV": 1.44}, "structure": {"cell": {"a": 4.264, "b": 3.704, "c": 7.868, "beta": 96.28}, "sites": [["Te", "2e", 0.0633, 0.25, 0.3232], ["Se", "2e", 0.2778, 0.25, 0.8499], ["O", "2e", 0.7828, 0.25, 0.4998]], "relaxed_in": "r²SCAN+rVV10", "starting_structure": "a calculated one from the Alexandria database"}, "ground_state": {"method": "r²SCAN+rVV10", "program": "dft", "energy_above_hull_meV_per_atom": 82, "magnetic_order": "none"}, "notes_on_the_results": {"notes": ["The bands have a gap of 1.44 eV, against a gap of 1.53 eV without spin–orbit coupling.", "Within 0.3 eV of their bottom, the conduction bands have minima at a point near k = (0.3, 0, 0.25) (2 valleys) and at the zone-boundary point k = (0, 0, 0.5) (one valley, 0.19 eV higher). Here k is in the reciprocal axes of the conventional cell. Valleys with a barrier of under 15 meV between them count as one.", "The undoped values hang on the gap, and the coefficient above all on the assumption that electrons and holes have the same relaxation time. At 900 K they hold only for a perfect crystal, since a real one's defects can outnumber so few carriers. At 300 and 600 K the gap is too wide for the sums to give them.", "The values without an axis are for grains of all orientations side by side. In so low a symmetry the axes are the conductivity's principal ones, which are found anew at each doping and temperature. It can conduct under 5% as well along the third as it does at best, so the coefficient there is of little use, and a few carriers of the other sign can set it.", "The highest power factor is sought among the dopings of 10¹⁷ to 10²¹ per cm³ that give the coefficient the carriers' own sign, and leave the Fermi level within 0.5 eV of the gap. At 300, 600 and 900 K it is still rising at one of those limits. At 300 and 600 K its coefficient is under 100 μV/K in size, so the carriers' own conduction of heat would leave a poor thermoelectric."]}, "run_times": {"this_property": ["r²SCAN single point, 2 runs (6 atoms): 6 s (72 k-points) and 9 s (320 k-points) on 4 vCPUs (AMD EPYC).", "r²SCAN single point with band energies, 5 runs (6 atoms, 72 k-points): from 6 s (bands at 40 k-points) to 17 s (bands at 155 k-points) on 4 vCPUs (AMD EPYC), summing to 44 s.", "r²SCAN+SOC single point with band energies, 3 runs (6 atoms, 72 k-points): from 13 s (bands at 95 k-points) to 25 s (bands at 257 k-points) on 16 vCPUs (AMD EPYC), summing to 61 s.", "BoltzTraP2, band interpolation and Boltzmann transport (6 atoms, 7 bands, 617 irreducible k-points): 8 s on 4 vCPUs (Intel Xeon).", "BoltzTraP2, band interpolation and search for valleys (6 atoms, 7 bands, 617 irreducible k-points): 6 s on 4 vCPUs (Intel Xeon).", "Together these used 21 vCPU-minutes."]}}